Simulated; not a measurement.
{"property": "hyperfine couplings of a paramagnetic defect, as ESR and ENDOR would see them", "host": "β-Ga₂O₃", "formula": "Ga2O3", "defect": "As on a site of Ga", "symbol": "As_Ga", "charge": 1, "spin_S": "1/2", "lies_on": "site 1 of Ga's 2 kinds (4 O at a mean 1.84 Å in the crystal)", "method": "Every coupling is calculated by DFT, and not measured, in the plane-wave PAW program VASP 6.6.1 (a patched build), with the tensors as in Szász, Hornos, Marsman and Gali (Phys. Rev. B 88, 075202). Each is under its method's name: the screened hybrid HSE06; DD-PBE0, an unscreened hybrid with a share of 1/ε∞ = 0.265 of exact exchange (with ε∞ from r²SCAN in our DFT code); the meta-GGA r²SCAN; or the GGA PBEsol. With less exact exchange a trapped carrier tends to spread further. The cell has 170 sites, on r²SCAN's lattice from our DFT code, with one mean-value k-point, a cutoff of 405 eV and the PAW files As_GW, Ga_d_GW and O. The starting structure and the spin came from an earlier search over sites, shapes and spins, in r²SCAN and HSE06 in our DFT code. HSE06 relaxed it at that spin, aiming at forces under 0.05 eV/Å. Each method was then made self-consistent at that one structure and spin, from HSE06's orbitals. To show the one k-point's error, which is probably smaller in the hybrids, PBEsol was also run on a 2×2×2 Monkhorst–Pack mesh. The contact term includes VASP's perturbative term for the core's polarisation at O, which VASP finds with a GGA's potential in every method. It leaves out the frozen core's polarisation at As and Ga. The calculation is scalar-relativistic, with no spin–orbit coupling, and so has no g shift and no orbital term. It has no vibrations either. Nuclear spins, moments and abundances are from EasySpin's table, after Stone (IAEA INDC(NDS)-0658 and 0650).", "lab_check": "For nuclei other than transition-metal guests' own, the method passed its check against 73 measured couplings of 45 centres: HSE06's median error in a coupling's size was 7%, with 65 within 30%. DD-PBE0's was 7%, r²SCAN's 10% and PBEsol's 19%. HSE06's median error in 16 measured quadrupole couplings' sizes was 8%, and 58 of 71 centres had the point group of their source's model. Signs weren't checked, and many of the measured values were read from abstracts or from others' tables. Another 8 measured centres have no finished calculation.", "known_error": "In tests in HSE06 on a few centres, the largest coupling of the atom with the most spin changed by up to 7% in a cell twice as large (5 centres, in SiC, AlN, Si₃N₄ and HfO₂), by up to 3% with a higher cutoff and finer grids (9 centres), and by under 1% when relaxed further (10). In the first two of those tests, weaker couplings changed by up to 11% and 6%. All of those were at the Γ point. For five more centres in smaller cells of InGaZnO₄, In₂O₃ and ZnO, three of them at a mean-value point, the higher cutoff and finer grids changed none by over 4%. In narrower gaps the spin reaches further, and the errors are larger: for Se⁺ in Si, in PBEsol, 512 sites on a mesh changed the nearest Si's coupling by about 20%, and a weaker one by over a factor of two. Each PAW file was tested on a few small radicals or free ions, against all-electron X2C in PySCF in the same functional, with the coupling's operator by our own code. Each isotope below has VASP's error in a for the worst test with s-like spin, and for the worst with pure p or d spin, whose a comes from polarisation alone, where there was such a test. Those errors are percentages of the all-electron HSE06 value, and a positive one lies on the side away from zero. With p or d spin, much of r²SCAN's and PBEsol's difference from HSE06 in a is this error in the core's treatment, so b and the atoms' spins compare the functionals more fairly. The field gradients weren't tested in that way. Quadrupole couplings of B, Zn, Ga, Ge and In may be somewhat off. Searching 47 defects again, with three times the random moves, found a state that was over 0.1 eV lower at 5 of their 154 stable charges (3%), all in oxides.", "definitions": "Couplings are for H = S·A·I, with the state's whole spin S, and include the sign of the isotope's magnetic moment. The isotropic part a is the contact term. The axial part b is half of the dipolar principal value of largest size, so an axial tensor has a + 2b along its axis and a − b across it. At g = 2, 28.0 MHz splits a line by 1 mT. Vzz is the electric field gradient's principal value of largest size, and η is |Vxx − Vyy|/|Vzz|. In the methods other than HSE06, b and Vzz are from the principal values whose axes lie nearest to HSE06's. An atom's spin is the net spin, in electrons, of all the space that is nearer to it than to any other atom, so a vacancy's is shared among its neighbours. The parts by angular momentum are those within its PAW sphere, which misses much of a diffuse orbital and can take in some of a neighbour's. Places are in Å from the defect's middle. They and the axes are in the Cartesian frame of the primitive cell below. A small v is a vacancy.", "notes": ["In the search this charge was never the lowest, at any Fermi level in the gap, so it would be seen only out of equilibrium, as after light or irradiation."], "structure_in_HSE06": {"in_words": "One As lies on a 4-fold site of Ga, with 4 O at 1.77 to 1.92 Å.", "atoms_as_element_x_y_z_spin": ["As 0.00 0.00 0.00 0.32", "O 1.05 1.39 0.32 0.05", "O 1.06 -1.39 0.32 0.05", "O -0.11 0.00 -1.79 0.19", "O -1.17 0.00 1.53 0.24"]}, "spin_on_all_atoms_by_element": {"HSE06": {"As": 0.32, "Ga": 0.04, "O": 0.64}, "DD-PBE0": {"As": 0.32, "Ga": 0.04, "O": 0.64}, "r²SCAN": {"As": 0.32, "Ga": 0.04, "O": 0.64}, "PBEsol": {"As": 0.29, "Ga": 0.06, "O": 0.65}, "PBEsol on the mesh": {"As": 0.29, "Ga": 0.06, "O": 0.65}}, "isotopes": {"⁷⁵As": {"I": "3/2", "γ/2π_MHz/T": 7.315, "Q_barn": 0.314, "natural_abundance_percent": 100.0, "tests_on_radicals": {"with s-like spin": {"all_electron_a_in_HSE06_MHz": 1127, "VASP's_error_percent": {"HSE06": 2, "r²SCAN": -3, "PBEsol": 3}}, "with pure p spin": {"all_electron_a_in_HSE06_MHz": -25.0, "VASP's_error_percent": {"HSE06": 43, "r²SCAN": 218, "PBEsol": -30}}, "VASP's_error_in_b_in_HSE06_percent": 1}}, "¹⁷O": {"I": "5/2", "γ/2π_MHz/T": -5.774, "Q_barn": -0.0256, "natural_abundance_percent": 0.038, "tests_on_radicals": {"with s-like spin": {"all_electron_a_in_HSE06_MHz": -275, "VASP's_error_percent": {"HSE06": 3, "r²SCAN": 15, "PBEsol": 6}}, "with pure p spin": {"all_electron_a_in_HSE06_MHz": -58.8, "VASP's_error_percent": {"HSE06": 5, "r²SCAN": 69, "PBEsol": 19}}, "VASP's_error_in_b_in_HSE06_percent": 2}}, "⁶⁹Ga": {"I": "3/2", "γ/2π_MHz/T": 10.248, "Q_barn": 0.171, "natural_abundance_percent": 60.108, "tests_on_radicals": {"with s-like spin": {"all_electron_a_in_HSE06_MHz": 1783, "VASP's_error_percent": {"HSE06": -1, "r²SCAN": -3, "PBEsol": 0}}, "with pure p spin": {"all_electron_a_in_HSE06_MHz": -310, "VASP's_error_percent": {"HSE06": 22, "r²SCAN": 31, "PBEsol": 5}}, "VASP's_error_in_b_in_HSE06_percent": -2}}}, "about_the_shells": "No symmetry was imposed on the runs. The approximate point group has those of the crystal's operations that keep the nearby atoms within 0.07 Å (0.2 Å in a flexible network, if its bonds match), and the main spins and their couplings within 15%, in HSE06 or on a mesh if one was run. Spins and tensors are averaged over it, since the supercell and its k-point often have less symmetry than the defect. Where they split like nuclei by more than that, the group found is too low. A shell is the nuclei of one element that lie about as far from the defect's middle and whose principal values match within about 5% of the largest, by symmetry or by chance. Its values are their mean, and its place, neighbours and axis are those of one of them. Only the defect's own atoms, those with the most spin and the most strongly coupled are given, and none that lies nearly as close to the defect's image in the next cell. The values are for one frozen structure, whose spin can be gathered on fewer atoms than ESR finds. A real centre that hops or tunnels between like distortions shows their average, and one on another of the host's sites may differ.", "approximate_point_group": "Cs", "shells": [{"nucleus": "⁷⁵As", "count": 1, "role": "the defect's own and the one with the most spin in HSE06", "place_Å": "0.00 0.00 0.00", "neighbours": "4 O at 1.77 to 1.92 Å", "spin_on_each_atom": {"HSE06": 0.323, "DD-PBE0": 0.323, "r²SCAN": 0.317, "PBEsol": 0.286, "PBEsol on the mesh": 0.286}, "spin_in_its_sphere_in_HSE06": {"s": 0.191, "p": 0.052, "d": 0.008}, "isotropic_a_MHz": {"HSE06": 4795, "DD-PBE0": 4826, "r²SCAN": 4558, "PBEsol": 4232, "PBEsol on the mesh": 4220}, "axial_b_MHz": {"HSE06": 60.0, "DD-PBE0": 61.0, "r²SCAN": 56.4, "PBEsol": 41.6, "PBEsol on the mesh": 41.7}, "principal_values_in_HSE06_MHz": [4915, 4758, 4711], "axis_of_b_in_HSE06": "1.00 0.00 0.09", "quadrupole_coupling_eQVzz/h_MHz": {"HSE06": -45.3, "DD-PBE0": -46.3, "r²SCAN": -42.5, "PBEsol": -27.5, "PBEsol on the mesh": -27.7}, "η_in_HSE06": 0.7}, {"nucleus": "¹⁷O", "count": 1, "place_Å": "-1.17 0.00 1.53", "from_the_nearest_atom_with_the_most_spin_Å": 1.92, "neighbours": "1 As at 1.92 Å and 3 Ga at 2.04 to 2.08 Å", "spin_on_each_atom": {"HSE06": 0.239, "DD-PBE0": 0.24, "r²SCAN": 0.232, "PBEsol": 0.211, "PBEsol on the mesh": 0.21}, "spin_in_its_sphere_in_HSE06": {"s": 0.02, "p": 0.2}, "isotropic_a_MHz": {"HSE06": -174, "DD-PBE0": -176, "r²SCAN": -177, "PBEsol": -143, "PBEsol on the mesh": -144}, "core's_part_of_a_in_HSE06_MHz": 32.2, "axial_b_MHz": {"HSE06": -40.4, "DD-PBE0": -40.7, "r²SCAN": -39.4, "PBEsol": -34.2, "PBEsol on the mesh": -34.0}, "principal_values_in_HSE06_MHz": [-254, -134, -133], "axis_of_b_in_HSE06": "-0.47 0.00 0.88", "quadrupole_coupling_eQVzz/h_MHz": {"HSE06": -4.42, "DD-PBE0": -4.42, "r²SCAN": -4.35, "PBEsol": -4.22, "PBEsol on the mesh": -4.25}, "η_in_HSE06": 0.11}, {"nucleus": "¹⁷O", "count": 1, "place_Å": "-0.11 0.00 -1.79", "from_the_nearest_atom_with_the_most_spin_Å": 1.8, "neighbours": "1 As at 1.80 Å and 2 Ga at 1.96 Å", "spin_on_each_atom": {"HSE06": 0.19, "DD-PBE0": 0.191, "r²SCAN": 0.187, "PBEsol": 0.174, "PBEsol on the mesh": 0.173}, "spin_in_its_sphere_in_HSE06": {"s": 0.018, "p": 0.158}, "isotropic_a_MHz": {"HSE06": -159, "DD-PBE0": -160, "r²SCAN": -164, "PBEsol": -139, "PBEsol on the mesh": -139}, "core's_part_of_a_in_HSE06_MHz": 25.0, "axial_b_MHz": {"HSE06": -32.9, "DD-PBE0": -33.2, "r²SCAN": -32.6, "PBEsol": -28.8, "PBEsol on the mesh": -28.6}, "principal_values_in_HSE06_MHz": [-225, -126, -126], "axis_of_b_in_HSE06": "-0.29 0.00 0.96", "quadrupole_coupling_eQVzz/h_MHz": {"HSE06": 6.16, "DD-PBE0": 6.16, "r²SCAN": 5.97, "PBEsol": 5.92, "PBEsol on the mesh": 5.92}, "η_in_HSE06": 0.95}, {"nucleus": "¹⁷O", "count": 2, "place_Å": "1.06 -1.39 0.32", "from_the_nearest_atom_with_the_most_spin_Å": 1.77, "neighbours": "1 As at 1.77 Å and 2 Ga at 1.90 to 2.11 Å", "spin_on_each_atom": {"HSE06": 0.055, "DD-PBE0": 0.055, "r²SCAN": 0.052, "PBEsol": 0.057, "PBEsol on the mesh": 0.057}, "spin_in_its_sphere_in_HSE06": {"s": 0.006, "p": 0.042}, "isotropic_a_MHz": {"HSE06": -51.6, "DD-PBE0": -51.6, "r²SCAN": -54.2, "PBEsol": -55.1, "PBEsol on the mesh": -54.9}, "core's_part_of_a_in_HSE06_MHz": 6.5, "axial_b_MHz": {"HSE06": -9.89, "DD-PBE0": -9.97, "r²SCAN": -9.41, "PBEsol": -9.27, "PBEsol on the mesh": -9.3}, "principal_values_in_HSE06_MHz": [-71.4, -42.2, -41.2], "axis_of_b_in_HSE06": "0.81 -0.56 0.17", "quadrupole_coupling_eQVzz/h_MHz": {"HSE06": 7.89, "DD-PBE0": 7.89, "r²SCAN": 7.79, "PBEsol": 7.68, "PBEsol on the mesh": 7.69}, "η_in_HSE06": 0.79}, {"nucleus": "⁶⁹Ga", "count": 2, "place_Å": "3.12 -1.50 0.71", "from_the_nearest_atom_with_the_most_spin_Å": 3.54, "neighbours": "6 O at 1.92 to 2.11 Å", "spin_on_each_atom": {"HSE06": 0.006, "DD-PBE0": 0.006, "r²SCAN": 0.006, "PBEsol": 0.008, "PBEsol on the mesh": 0.007}, "spin_in_its_sphere_in_HSE06": {"s": 0.003, "p": 0.003, "d": 0.001}, "isotropic_a_MHz": {"HSE06": 52.2, "DD-PBE0": 50.5, "r²SCAN": 64.9, "PBEsol": 81.2, "PBEsol on the mesh": 79.0}, "axial_b_MHz": {"HSE06": 2.18, "DD-PBE0": 2.19, "r²SCAN": 2.22, "PBEsol": 2.31, "PBEsol on the mesh": 2.32}, "principal_values_in_HSE06_MHz": [56.5, 50.2, 49.8], "axis_of_b_in_HSE06": "1.00 -0.01 0.10", "quadrupole_coupling_eQVzz/h_MHz": {"HSE06": 18.6, "DD-PBE0": 18.7, "r²SCAN": 17.9, "PBEsol": 17.5, "PBEsol on the mesh": 17.5}, "η_in_HSE06": 0.81}, {"nucleus": "⁶⁹Ga", "count": 2, "place_Å": "0.11 -1.57 -2.95", "from_the_nearest_atom_with_the_most_spin_Å": 3.35, "neighbours": "6 O at 1.93 to 2.07 Å", "spin_on_each_atom": {"HSE06": 0.004, "DD-PBE0": 0.004, "r²SCAN": 0.004, "PBEsol": 0.005, "PBEsol on the mesh": 0.005}, "spin_in_its_sphere_in_HSE06": {"s": 0.002, "p": 0.002, "d": 0.001}, "isotropic_a_MHz": {"HSE06": 36.6, "DD-PBE0": 35.4, "r²SCAN": 45.2, "PBEsol": 59.1, "PBEsol on the mesh": 59.8}, "axial_b_MHz": {"HSE06": 2.75, "DD-PBE0": 2.76, "r²SCAN": 2.73, "PBEsol": 2.75, "PBEsol on the mesh": 2.75}, "principal_values_in_HSE06_MHz": [42.1, 33.9, 33.7], "axis_of_b_in_HSE06": "-0.06 0.90 0.42", "quadrupole_coupling_eQVzz/h_MHz": {"HSE06": 11.2, "DD-PBE0": 11.2, "r²SCAN": 10.7, "PBEsol": 10.7, "PBEsol on the mesh": 10.7}, "η_in_HSE06": 0.56}, {"nucleus": "⁶⁹Ga", "count": 2, "place_Å": "-1.34 -1.53 2.87", "from_the_nearest_atom_with_the_most_spin_Å": 3.52, "neighbours": "6 O at 1.91 to 2.10 Å", "spin_on_each_atom": {"HSE06": 0.004, "DD-PBE0": 0.004, "r²SCAN": 0.004, "PBEsol": 0.005, "PBEsol on the mesh": 0.005}, "spin_in_its_sphere_in_HSE06": {"s": 0.001, "p": 0.001, "d": 0.002}, "isotropic_a_MHz": {"HSE06": 25.5, "DD-PBE0": 24.4, "r²SCAN": 33.6, "PBEsol": 47.7, "PBEsol on the mesh": 49.9}, "axial_b_MHz": {"HSE06": 2.44, "DD-PBE0": 2.45, "r²SCAN": 2.4, "PBEsol": 2.4, "PBEsol on the mesh": 2.41}, "principal_values_in_HSE06_MHz": [30.4, 23.1, 23.0], "axis_of_b_in_HSE06": "0.00 0.79 -0.61", "quadrupole_coupling_eQVzz/h_MHz": {"HSE06": 12.3, "DD-PBE0": 12.4, "r²SCAN": 11.9, "PBEsol": 12.0, "PBEsol on the mesh": 12.0}, "η_in_HSE06": 0.76}, {"nucleus": "⁶⁹Ga", "count": 1, "place_Å": "-1.20 0.00 5.77", "from_the_nearest_atom_with_the_most_spin_Å": 5.89, "neighbours": "4 O at 1.83 to 1.86 Å", "spin_on_each_atom": {"HSE06": 0.003, "DD-PBE0": 0.002, "r²SCAN": 0.003, "PBEsol": 0.004, "PBEsol on the mesh": 0.004}, "spin_in_its_sphere_in_HSE06": {"s": 0.001, "p": 0.002}, "isotropic_a_MHz": {"HSE06": 22.4, "DD-PBE0": 21.7, "r²SCAN": 29.2, "PBEsol": 35.0, "PBEsol on the mesh": 40.7}, "axial_b_MHz": {"HSE06": 1.27, "DD-PBE0": 1.25, "r²SCAN": 1.41, "PBEsol": 1.53, "PBEsol on the mesh": 1.51}, "principal_values_in_HSE06_MHz": [24.9, 21.2, 21.1], "axis_of_b_in_HSE06": "0.44 0.00 0.90", "quadrupole_coupling_eQVzz/h_MHz": {"HSE06": 14.3, "DD-PBE0": 14.3, "r²SCAN": 14.0, "PBEsol": 14.2, "PBEsol on the mesh": 14.1}, "η_in_HSE06": 0.75}], "agreement_between_methods": {"about": "Each is against HSE06. The overlap is 1 − Σ|s − s′|/Σ(|s| + |s′|) over all atoms, and is 1 where their spins are the same. The counts and the mean are over the shells above that have a principal value of 5 MHz or more in HSE06, and the mean is of the changes' sizes, in the principal value whose axis lies nearest to that of HSE06's largest. DD-PBE0 has nearly HSE06's share of exact exchange in this host, so their agreement is little test.", "DD-PBE0": {"overlap_of_the_atoms'_spins": 1.0, "shells_with_the_same_sign_of_a": "8 of 8", "same_strongest_shell": true, "mean_change_in_the_largest_principal_value_percent": 2}, "r²SCAN": {"overlap_of_the_atoms'_spins": 0.98, "shells_with_the_same_sign_of_a": "8 of 8", "same_strongest_shell": true, "mean_change_in_the_largest_principal_value_percent": 13}, "PBEsol": {"overlap_of_the_atoms'_spins": 0.92, "shells_with_the_same_sign_of_a": "8 of 8", "same_strongest_shell": true, "mean_change_in_the_largest_principal_value_percent": 34}}, "host_crystal": {"space_group": "C2/m", "primitive_cell_Å": ["0.0000 3.0398 0.0000", "-1.3888 0.0000 5.6410", "6.1283 -1.5199 0.0022"], "supercell_matrix": [[-2, -2, -1], [-4, 1, 0], [1, -1, -2]], "nearest_image_Å": 12.6}, "run_times": ["a rough start in PBEsol or PBEsol+U, an HSE06 relaxation, and the couplings in HSE06 and then in the three other methods, and in PBEsol on a mesh, in VASP (170 atoms): 14,796 s on 32 vCPUs (AMD EPYC)."]}